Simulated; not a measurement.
{"formula": "RhAl", "space_group": "Pm-3m", "property": "surface energy and work function", "of": {"face": "(1 0 0)", "termination": "half a plane of Rh, with Al at 1.49 Å beneath it as cut"}, "method": {"name": "r²SCAN on a slab", "program": "dft", "known_error": "In our r²SCAN tests, work functions were 0.2 eV too low on average and up to 0.7 (37 faces of 16 crystals), and five elements' mean surface energies within 21% of measurement; compounds' are untested."}, "notes": ["The surface stress is rough: in our test on one face of a metal, it went from 0.8 to 1.9 N/m with the mesh and the thickness.", "The cut leaves half of one plane on each side, and a face that ends in a whole plane can have very different values.", "The cut breaks 45.1 Rh–Al (2.58 Å), 22.6 Rh–Rh (2.98 Å) and 11.3 Al–Al (2.98 Å) bonds per nm², for the two new faces together.", "The slab is bare and stoichiometric. A learned potential (PET-OMat) chose its cut and starting positions, from which r²SCAN relaxed it. A reconstruction may have been missed, and no other thickness was tried."], "structure": {"cell": {"a": 2.978}, "sites": [["Rh", "1a", 0, 0, 0], ["Al", "1b", 0.5, 0.5, 0.5]], "relaxed_in": "r²SCAN", "starting_structure": "a calculated one from the Materials Project", "slab": {"atoms": 20, "thickness_A": 14.9, "surface_cell": {"a": 2.98, "b": 5.96, "gamma": 90.0}}}, "values": {"surface_energy_J_per_m2": 2.71, "work_function_eV": 4.0, "tensile_surface_stress_averaged_over_directions_N_per_m": 2.8, "outer_atoms_move_out_from_slab_middle_A": {"Rh": -0.17}}, "ground_state": {"method": "r²SCAN", "program": "dft", "energy_above_hull_meV_per_atom": 0, "magnetic_order": "none"}, "notes_on_the_results": {"notes": ["Another cut of this face gives 2.48 J/m²."]}, "run_times": {"this_property": ["The learned potential PET-OMat, screening and relaxations of candidate slabs, 3 runs (at most 112 atoms): from 20 s (1 face) to 48 s (7 faces) on 16 vCPUs, summing to 88 s.", "r²SCAN relaxation in a fixed cell, 5 runs (cell with vacuum): from 17 s (14 atoms, 117 k-points, 3 steps) to 73 s (36 atoms, 45 k-points, 3 steps) on 16 vCPUs, summing to 3.5 min.", "r²SCAN single point, 5 runs (cell with vacuum): from 14 s (18 atoms, 169 k-points) to 33 s (36 atoms, 104 k-points) on 16 vCPUs, summing to 96 s.", "r²SCAN single point, 4 runs: from 8 s (2 atoms, 6,422 k-points) to 24 s (4 atoms, 3,952 k-points) on 4 vCPUs (AMD EPYC), summing to 53 s.", "Together these used 1.8 vCPU-hours.", "These runs were for 5 cuts of its faces together."]}}